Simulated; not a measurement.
{"formula": "TiO(SO4)", "space_group": "Pnma", "property": "Seebeck coefficient against doping and temperature", "of": {"carriers": "holes"}, "method": {"name": "Boltzmann equation at a constant relaxation time, on HSE06's bands with spin–orbit coupling, as our own script fitted them to its levels and r²SCAN's", "program": "The DFT code and BoltzTraP2 26.3.1", "known_error": "In our only tests with gaps over 1 eV in r²SCAN, on three oxides and TiCoSb, whose gaps reach 2.2 eV, it fell short of all 14 measured coefficients, typically by a third. Our checks add no k-points between the lines that a note describes, so a value can occasionally be off by several times what they show, above all where many bands cross near an edge, as in a supercell."}, "notes": ["Each mass is that of one parabolic band with as many holes and the same conductivity or Seebeck coefficient.", "While one sign of carrier conducts, the coefficient depends on how the relaxation time changes with energy, and not on its length. The second set of values has scattering in proportion to the density of states, which in doped crystals missed measurements by more, nearly always falling short, and sometimes had the wrong sign.", "The highest power factor is sought among the dopings of 10¹⁷ to 10²¹ per cm³ that give the coefficient the carriers' own sign, and leave the Fermi level within 0.5 eV of the gap.", "Doping only moves the Fermi level in the static crystal's bands, which is crude at 10²¹ per cm³. Phonon drag and polarons are left out, and whether the crystal can be so doped or so heated isn't calculated.", "The remaining notes are on the crystal's structure and ground state.", "A real form can lie above another if it is made at high pressure or temperature. DFT can also misrank two forms, as r²SCAN puts rutile above anatase, and hcp Co above bcc.", "The gap in r²SCAN is typically 20 to 30% too narrow, by our tests."], "caution": "Some of these results are doubtful; see the notes after them.", "values": {"net_doping_per_cm3": [1e+18, 1e+19, 1e+20, 1e+21], "seebeck_coefficient_microvolt_per_K": {"300 K": [684, 486, 288, 93], "600 K": [733, 535, 336, 134], "900 K": [756, 557, 358, 154]}, "seebeck_coefficient_with_scattering_by_density_of_states_microvolt_per_K": {"300 K": [684, 486, 290, 108], "600 K": [753, 554, 356, 160], "900 K": [777, 579, 380, 176]}, "seebeck_coefficient_by_axis_microvolt_per_K": {"a": {"300 K": [651, 452, 254, 48], "600 K": [689, 490, 291, 82], "900 K": [719, 521, 322, 125]}, "b": {"300 K": [688, 490, 292, 96], "600 K": [737, 538, 340, 137], "900 K": [758, 560, 361, 156]}, "c": {"300 K": [646, 448, 249, 44], "600 K": [684, 486, 286, 77], "900 K": [710, 512, 313, 111]}}, "conductivity_over_relaxation_time_1e18_per_ohm_m_s": {"300 K": [0.016, 0.16, 1.6, 15], "600 K": [0.015, 0.15, 1.5, 14], "900 K": [0.014, 0.14, 1.4, 13]}, "conductivity_over_relaxation_time_by_axis_1e18_per_ohm_m_s": {"a": {"300 K": [0.0021, 0.021, 0.2, 1.3], "600 K": [0.0014, 0.014, 0.13, 0.97], "900 K": [0.001, 0.01, 0.1, 0.79]}, "b": {"300 K": [0.044, 0.44, 4.4, 42], "600 K": [0.042, 0.42, 4.1, 40], "900 K": [0.039, 0.39, 3.9, 37]}, "c": {"300 K": [0.003, 0.029, 0.28, 1.8], "600 K": [0.0019, 0.019, 0.18, 1.3], "900 K": [0.0014, 0.014, 0.14, 1.0]}}, "fermi_level_below_the_valence_band_top_eV": {"300 K": [-0.15, -0.09, -0.03, 0.07], "600 K": [-0.34, -0.22, -0.1, 0.05], "900 K": [-0.54, -0.36, -0.18, 0.03]}, "conductivity_mass_in_electron_masses": {"300 K": [1.7, 1.7, 1.7, 1.9], "600 K": [1.9, 1.9, 1.9, 2.0], "900 K": [2.0, 2.0, 2.0, 2.2]}, "seebeck_mass_in_electron_masses": {"300 K": [4.4, 4.4, 4.3, 3.3], "600 K": [3.2, 3.2, 3.1, 2.6], "900 K": [2.5, 2.5, 2.5, 2.1]}, "highest_power_factor_over_relaxation_time_1e10_W_per_m_K2_s": {"300 K": 18, "600 K": 28, "900 K": 33}, "doping_at_that_power_factor_per_cm3": {"300 K": 4e+20, "600 K": 6e+20, "900 K": 7e+20}, "seebeck_coefficient_at_that_power_factor_microvolt_per_K": {"300 K": 179, "600 K": 182, "900 K": 190}, "gap_of_these_bands_eV": 3.71}, "structure": {"cell": {"a": 11.115, "b": 5.254, "c": 6.585}, "sites": [["Ti", "4c", 0.0563, 0.25, 0.1564], ["S", "4c", 0.3449, 0.25, 0.9768], ["O", "4a", 0, 0, 0], ["O", "4c", 0.2146, 0.25, 0.0205], ["O", "4c", 0.4081, 0.25, 0.1741], ["O", "8d", 0.1257, 0.5189, 0.3641]], "relaxed_in": "r²SCAN", "starting_structure": "a measured one from the Crystallography Open Database"}, "ground_state": {"method": "r²SCAN", "program": "dft", "energy_above_hull_meV_per_atom": 6, "magnetic_order": "none"}, "notes_on_the_results": {"notes": ["The bands are r²SCAN's, corrected by a fit to HSE06's own levels at 38 k-points. Near the edges the fit misses a point that is left out of it by about 6 meV, on average.", "The bands have a gap of 3.71 eV, against a gap of 2.60 eV in r²SCAN with spin–orbit coupling.", "Within 0.3 eV of their top, the valence bands have maxima at Γ (one valley) and at the zone-boundary point k = (0.5, 0, 0.5) (one valley, shared by 2 bands). Here k is in the reciprocal axes of the conventional cell. Valleys with a barrier of under 15 meV between them count as one. Where two bands cross, the interpolation can make the crossing look like a valley.", "The sums count the calculated bands' states within 1.2 eV of the band edges, with BoltzTraP2's limit on the Fermi function's argument (fd._FD_XMAX) set to 60. For the second set, our script finds the mean squared velocity at each energy in bins of 0.005 meV, on up to eight randomly shifted k-meshes.", "BoltzTraP2 interpolated the bands from 324 k-points that symmetry leaves distinct, and misses further points near the edges by about 2 meV. The crystal's lattice planes lie up to 11.1 Å apart, so each k-point near a band edge was put on a line of 12 across the zone, at right angles to those planes. As a check, the sums were repeated with lines of half as many, and with a Fourier series that is smoother from one line to the next, each time with other random shifts. That changes the given tables of Seebeck coefficients and conductivities by 3% or less, with a coefficient's size taken as at least 86 μV/K and at most 500.", "The values without an axis are for grains of all orientations side by side. It can conduct under 5% as well along a and along c as it does at best, so the coefficient there is of little use.", "The remaining notes are on the crystal's structure and ground state.", "Its volume ends 6% larger than in the measured structure from which it began, which is beyond the usual error.", "The crystal lies 6 meV per atom above another structure of this formula, one from the Materials Project in space group C2/c."]}, "run_times": {"this_property": ["r²SCAN+SOC single point with band energies, 9 runs (28 atoms, 24 k-points): from 20 s (bands at 8 k-points) to 70 s (bands at 56 k-points) on 16 vCPUs, summing to 7.2 min.", "Gaussian-process model of a hybrid's correction to the bands, 3 runs: 2 to 3 s each on 4 vCPUs, summing to 8 s.", "HSE06+SOC single point with band energies, 5 runs (28 atoms, 18 k-points, bands at 6 k-points, light settings): 91 s to 2.4 min each on 32 vCPUs (AMD EPYC), summing to 9.9 min.", "BoltzTraP2, band interpolation and Boltzmann transport, 3 runs (28 atoms, 19 bands): from 19 s to 30 s (both of those: 324 irreducible k-points) on 4 vCPUs (AMD EPYC), summing to 71 s.", "BoltzTraP2, band interpolation and search for valleys (28 atoms, 19 bands, 244 irreducible k-points): 4 s on 4 vCPUs (AMD EPYC).", "Together these used 7.3 vCPU-hours."]}}